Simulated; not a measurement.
{"formula": "W2MoTe2Se4", "space_group": "P3m1", "property": "Bader charges", "method": {"name": "r²SCAN+rVV10, with Bader's analysis of the density", "program": "our DFT code", "known_error": "In our tests on over 100 crystals, our DFT code's and VASP's mean charges of an element differed by 0.01 e in the median, and by about 0.3 e at most, in perchlorates, where our DFT code's match a calculation with all the electrons."}, "notes": ["A Bader charge is not an oxidation state: in a salt it's usually smaller, and in an alloy it also counts how the atoms share the space.", "Our own script averages the atoms' charges, and gives any maximum of the density on a bond between two like atoms of a non-metal or metalloid to those atoms.", "The values leave out spin–orbit coupling.", "The remaining notes are on the crystal's structure and ground state.", "Without spin–orbit coupling, a narrow gap in r²SCAN+rVV10 of a compound of Sb, Te, Hg or Tl can be too wide as well as too narrow."], "values": {"mean_charges_e": {"W": 1.19, "Mo": 0.62, "Te": -0.3, "Se": -0.6}, "mean_basin_volumes_Å3": {"W": 14.6, "Mo": 15.3, "Te": 29.9, "Se": 25.4}}, "structure": {"cell": {"a": 3.372, "c": 20.933}, "sites": [["W", "1a", 0, 0, 0], ["W", "1b", "1/3", "2/3", 0.311], ["Mo", "1a", 0, 0, 0.6403], ["Te", "1b", "1/3", "2/3", 0.5514], ["Te", "1b", "1/3", "2/3", 0.7292], ["Se", "1a", 0, 0, 0.2327], ["Se", "1a", 0, 0, 0.3894], ["Se", "1b", "1/3", "2/3", 0.0784], ["Se", "1b", "1/3", "2/3", 0.9216]], "relaxed_in": "r²SCAN+rVV10", "starting_structure": "a calculated one from the Alexandria database"}, "ground_state": {"method": "r²SCAN+rVV10", "program": "our DFT code", "energy_above_hull_meV_per_atom": 40, "magnetic_order": "none"}, "run_times": {"this_property": ["Our DFT code, r²SCAN+rVV10 single point with Bader charges (9 atoms, 242 k-points): 30 s on 4 vCPUs (AMD EPYC)."]}}